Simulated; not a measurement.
{"formula": "Sc5NiZn4", "space_group": "P4/mmm", "property": "Bader charges", "method": {"name": "r²SCAN, with Bader's analysis of the density", "program": "our DFT code", "known_error": "In our tests on over 100 crystals, our DFT code's and VASP's mean charges of an element differed by 0.01 e in the median, and by about 0.3 e at most, in perchlorates, where our DFT code's match a calculation with all the electrons."}, "notes": ["Sites are numbered by element in the order of the structure's list, and are given only where an element's atoms differ by 0.05 e or more.", "A Bader charge is not an oxidation state: in a salt it's usually smaller, and in an alloy it also counts how the atoms share the space.", "Our own script averages the atoms' charges, and gives any maximum of the density on a bond between two like atoms of a non-metal or metalloid to those atoms.", "Electrons between the atoms, as in an electride, count as an atom's unless the density has a maximum there."], "values": {"mean_charges_e": {"Sc": 1.46, "Ni": -1.67, "Zn": -1.4}, "charges_of_unlike_sites_e": {"Zn1": -1.45, "Zn2": -1.36}, "mean_basin_volumes_Å3": {"Sc": 12.0, "Ni": 22.5, "Zn": 24.1}}, "structure": {"cell": {"a": 3.283, "c": 16.571}, "sites": [["Sc", "1a", 0, 0, 0], ["Sc", "2g", 0, 0, 0.2043], ["Sc", "2g", 0, 0, 0.4092], ["Ni", "1d", 0.5, 0.5, 0.5], ["Zn", "2h", 0.5, 0.5, 0.1022], ["Zn", "2h", 0.5, 0.5, 0.306]], "relaxed_in": "r²SCAN", "starting_structure": "a calculated one from the Alexandria database"}, "ground_state": {"method": "r²SCAN", "program": "our DFT code", "energy_above_hull_meV_per_atom": 3, "magnetic_order": "none"}, "run_times": {"this_property": ["Our DFT code, r²SCAN single point with Bader charges (10 atoms, 484 k-points): 25 s on 4 vCPUs (AMD EPYC)."]}}